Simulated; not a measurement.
{"formula": "Pb2SnAs2S6", "space_group": "P-3", "property": "orbital make-up of the electronic states", "method": {"name": "r²SCAN+rVV10, with Löwdin's projections of the states", "program": "our DFT code", "known_error": "In our tests on 61 crystals, our DFT code and VASP agreed within 0.05 eV on a centre and 1 point on a share nine times in ten, but another choice of orbitals often changes a share by 10 to 60% of itself, and typically moves a centre by 0.1 eV, or by 0.3 for an early metal's d and 0.7 for a metal's p."}, "notes": ["Our DFT code projects the states on free atoms' orbitals, made orthogonal by Löwdin's method, and our own script averages over energy, so counts and shares are approximate.", "A shell's centre is the mean energy of the middle 80% of its filled states, over all its element's atoms, and its marks are the means around their 10% and 90% points. Its count includes its share of the bonds, so a formally empty shell has one too.", "Energies are from the valence-band top, and states are counted down to −17 eV. A shell may have gaps between its marks, so its centre is a mean and needn't be a level. Weight in a distant band can pull a mark far out, and the centre too.", "The shares of the highest filled and the lowest empty state are means over any states that are degenerate with them. Those within 0.3 eV can differ, since a flatter band nearby can outweigh that state.", "The rest of the states lies in shells that aren't named, such as most elements' outer s, or in no orbital, as between the atoms.", "These states are calculated without spin–orbit coupling, which would split Pb 6p and Sn 5p.", "The remaining notes are on the crystal's structure and ground state.", "Without spin–orbit coupling, the gap in r²SCAN+rVV10 of a compound of Pb, Bi or Po can be far wider than the real one, as it is in PbTe and Bi₂Te₃.", "With spin–orbit coupling a gap in r²SCAN+rVV10 is usually too narrow, so it needn't be nearer the real one than the gap without."], "values": {"filled_shells": {"Pb 6s": {"electrons_per_atom": 2.0, "centre_eV": -8.09, "lower_mark_eV": -10.3, "upper_mark_eV": -2.9}, "Pb 6p": {"electrons_per_atom": 1.5, "centre_eV": null, "lower_mark_eV": null, "upper_mark_eV": -2.0}, "Sn 5s": {"electrons_per_atom": 1.9, "centre_eV": -5.77, "lower_mark_eV": -9.7, "upper_mark_eV": -0.7}, "Sn 5p": {"electrons_per_atom": 1.6, "centre_eV": null, "lower_mark_eV": null, "upper_mark_eV": -2.6}, "As 4s": {"electrons_per_atom": 1.7, "centre_eV": -11.9, "lower_mark_eV": -15.9, "upper_mark_eV": -4.6}, "As 4p": {"electrons_per_atom": 2.8, "centre_eV": null, "lower_mark_eV": null, "upper_mark_eV": -2.6}, "S 3p": {"electrons_per_atom": 4.5, "centre_eV": -3.54, "lower_mark_eV": -6.9, "upper_mark_eV": -1.6}}, "shares_within_0.3_eV_of_the_valence_band_top_percent": {"S 3p": 64, "Sn 5s": 15, "Pb 6s": 8, "Pb 6p": 5, "As 4s": 4, "As 4p": 1, "Sn 5p": 1, "the rest": 3}, "shares_within_0.3_eV_of_the_conduction_band_bottom_percent": {"Pb 6p": 34, "S 3p": 23, "As 4p": 12, "Sn 5p": 12, "As 4s": 7, "the rest": 12}, "shares_of_the_highest_filled_state_percent": {"S 3p": 68, "Sn 5s": 14, "Pb 6s": 9, "As 4s": 4, "Pb 6p": 3, "As 4p": 1, "the rest": 1}, "shares_of_the_lowest_empty_state_percent": {"Pb 6p": 38, "As 4p": 15, "Sn 5p": 14, "S 3p": 13, "As 4s": 2, "the rest": 18}}, "structure": {"cell": {"a": 6.931, "c": 6.757}, "sites": [["Pb", "2d", "1/3", "2/3", 0.3862], ["Sn", "1a", 0, 0, 0], ["As", "2d", "1/3", "2/3", 0.8959], ["S", "6g", 0.0957, 0.3548, 0.729]], "relaxed_in": "r²SCAN+rVV10", "starting_structure": "a calculated one from the Alexandria database"}, "ground_state": {"method": "r²SCAN+rVV10", "program": "our DFT code", "energy_above_hull_meV_per_atom": 78, "magnetic_order": "none"}, "notes_on_the_results": {"notes": ["Part of Pb 6p lies far down, among the s bands, which pull its lower mark down to −13.6 eV, and can pull its centre too, which comes out at −4.98 eV, so neither is given as a value.", "Part of Sn 5p lies far down, among the s bands, which pull its lower mark down to −13.7 eV, and can pull its centre too, which comes out at −5.30 eV, so neither is given as a value.", "Part of As 4p lies far down, among the s bands, which pull its lower mark down to −13.5 eV, and can pull its centre too, which comes out at −5.85 eV, so neither is given as a value."]}, "run_times": {"this_property": ["Our DFT code, r²SCAN+rVV10 single point with density of states (11 atoms, 5×5×5 k-mesh, 648-point k-mesh for the density of states): 27 s on 16 vCPUs (Intel Xeon)."]}}